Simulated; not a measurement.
{"formula": "HoAlF6", "space_group": "Fm-3m", "property": "effective masses", "method": {"name": "r²SCAN without spin–orbit coupling or phonons, as the bare bands' conductivity masses, averaged over each edge's carriers at 300 K", "program": "Our DFT code and BoltzTraP2 26.3.1"}, "notes": ["The distance to the next band is the least at one k-point, among the states within 0.1 eV of the edge.", "Real 4f levels, which are left out, can lie within the gap, and then take the place of a band edge.", "The remaining notes are on the crystal's structure and ground state.", "Ho is calculated as trivalent, with its 4f electrons held in the core, so their moment and levels are left out. Its PAW file is pslibrary's, regenerated with an added f projector that was set by agreement with VASP.", "The gap in r²SCAN is usually too narrow, but the 4f levels that are left out, above all Pr's and Tb's, can really lie inside a wide gap, and make the real one narrower still."], "caution": "Some of these results are doubtful; see the notes after them.", "structure": {"cell": {"a": 7.915}, "sites": [["Ho", "4a", 0, 0, 0], ["Al", "4b", 0.5, 0.5, 0.5], ["F", "24e", 0.272, 0, 0]], "relaxed_in": "r²SCAN", "starting_structure": "a calculated one from the Alexandria database"}, "values": {"electron_mass_mₑ": 0.62, "electron_density_of_states_mass_mₑ": 0.61, "effective_density_of_conduction_states_at_300_K_per_cm3": 1.2e+19, "conduction_bottom_at": "Γ", "distance_to_the_next_conduction_band_eV": 1.29, "hole_mass_mₑ": 4.4, "hole_density_of_states_mass_mₑ": 19, "effective_density_of_valence_states_at_300_K_per_cm3": 2.1e+21, "valence_top_at": "Γ", "distance_to_the_next_valence_band_eV": 0.0}, "ground_state": {"method": "r²SCAN", "program": "our DFT code", "energy_above_hull_meV_per_atom": 48, "magnetic_order_without_4f_moments": "none"}, "notes_on_the_results": {"notes": ["Three bands meet at the valence top, to within 5 meV."], "on_the_method": {"known_error": "We have no test on bands as narrow as its holes', whose masses depend strongly on the functional, and whose real carriers often hop as small polarons."}}, "run_times": {"this_property": ["Our DFT code, r²SCAN single point with band energies, 4 runs (8 atoms, 4×4×4 k-mesh): from 5 s (bands at 22 k-points) to 11 s (bands at 125 k-points) on 4 vCPUs (Intel Xeon), summing to 29 s.", "Our DFT code, r²SCAN single point with band energies, 2 runs (8 atoms, 4×4×4 k-mesh, bands at 320 k-points): 3 to 11 s each on 16 vCPUs.", "BoltzTraP2, band interpolation and Boltzmann transport (8 atoms, 4 bands, 258 irreducible k-points): 11 s on 4 vCPUs (Intel Xeon).", "Together these used 6.4 vCPU-minutes."]}}